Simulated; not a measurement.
{"formula": "NaCu3F8", "space_group": "C2/m", "property": "Bader charges", "method": {"name": "r²SCAN, with Bader's analysis of the density", "program": "our DFT code", "known_error": "In our tests on over 100 crystals, our DFT code's and VASP's mean charges of an element differed by 0.01 e in the median, and by about 0.3 e at most, in perchlorates, where our DFT code's match a calculation with all the electrons."}, "notes": ["Sites are numbered by element in the order of the structure's list, and are given only where an element's atoms differ by 0.05 e or more.", "A Bader charge is not an oxidation state: in a salt it's usually smaller, and in an alloy it also counts how the atoms share the space.", "Our own script averages the atoms' charges, and gives any maximum of the density on a bond between two like atoms of a non-metal or metalloid to those atoms.", "The remaining notes are on the crystal's structure and ground state.", "r²SCAN can choose the wrong magnetic order, or give one to a crystal that really has none."], "caution": "The crystal's structure or ground state is in some doubt; see the notes after the results.", "structure": {"cell": {"a": 9.249, "b": 6.344, "c": 4.744, "beta": 93.27}, "sites": [["Na", "2a", 0, 0, 0], ["Cu", "2b", 0, 0.5, 0], ["Cu", "4f", 0.25, 0.25, 0.5], ["F", "4i", 0.3466, 0, 0.2515], ["F", "4i", 0.1588, 0, 0.6364], ["F", "8j", 0.097, 0.2822, 0.2167]], "relaxed_in": "r²SCAN", "starting_structure": "a calculated one from the Alexandria database"}, "values": {"mean_charges_e": {"Na": 0.91, "Cu": 1.56, "F": -0.7}, "charges_of_unlike_sites_e": {"Cu1": 1.69, "Cu2": 1.49}, "mean_basin_volumes_Å3": {"Na": 7.9, "Cu": 8.2, "F": 13.3}}, "ground_state": {"method": "r²SCAN", "program": "our DFT code", "energy_above_hull_meV_per_atom": 0, "magnetic_order": "antiferromagnetic"}, "notes_on_the_results": {"notes": ["The remaining notes are on the crystal's structure and ground state.", "The crystal's relaxation moved far from the starting structure.", "Without a U, the gap in r²SCAN of a compound with moments on an open d shell can be several times too narrow."]}, "run_times": {"this_property": ["Our DFT code, r²SCAN single point with Bader charges (24 atoms, 384 k-points, spin-polarised): 3.9 min on 16 vCPUs (Intel Xeon)."]}}